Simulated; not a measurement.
{"formula": "PbC12N4H10Br2", "space_group": "P-1", "property": "point defect", "of": {"defect": "N vacancy", "site_is_one_of": [["N", "2i", 0.0463, 0.8351, 0.1653], ["N", "2i", 0.4851, 0.5581, 0.4728]]}, "method": {"name": "r²SCAN+rVV10 supercell at one k-point, searched from several starting structures in PBEsol, corrected for its size, and set against HSE06's band edges", "program": "VASP 6.6.1, with our DFT code for the band edges and the permittivity, and pydefect 0.10.1 for the correction", "known_error": "Seven anion vacancies' levels were 0.6 eV from measured ones on average; formation energies were 0.5 eV off for Schottky and Frenkel pairs, nearly all in halides, and a like calculation of neutral oxygen vacancies was 0.8 eV off."}, "notes": ["Charges from +3 to −1 were calculated, in a supercell of 87 atoms whose images lie 10.3 Å apart. There, at one mean-value k-point, away from Γ, VASP relaxed twelve defect structures with PBEsol, and then, with r²SCAN+rVV10, the best at each charge that the defect held. A relaxation stops, often at its first step in the second functional, once it is predicted to gain under 4 meV more in the first or 8 meV in the second, and that gain is counted. One that runs out of steps may have up to 50 meV left. The size correction (after Kumagai and Oba) uses a static permittivity of 4.2 to 9.0 by axis."], "caution": "Some of these results are doubtful; see the notes after them.", "values": {"stable_charges": null, "transition_levels": null, "formation_energy_with_fermi_level_at_valence_band_top_eV": null, "formation_energy_with_fermi_level_in_mid_gap_eV": null}, "structure": {"cell": {"a": 4.106, "b": 9.303, "c": 10.614, "alpha": 108.6, "beta": 94.8, "gamma": 91.84}, "sites": [["Pb", "1a", 0, 0, 0], ["C", "2i", 0.0389, 0.4074, 0.8062], ["C", "2i", 0.0929, 0.3061, 0.876], ["C", "2i", 0.1729, 0.6383, 0.3114], ["C", "2i", 0.2418, 0.5304, 0.3823], ["C", "2i", 0.2452, 0.8805, 0.2795], ["C", "2i", 0.3155, 0.7867, 0.3551], ["N", "2i", 0.0463, 0.8351, 0.1653], ["N", "2i", 0.4851, 0.5581, 0.4728], ["H", "2i", 0.088, 0.425, 0.3542], ["H", "2i", 0.1579, 0.5209, 0.8421], ["H", "2i", 0.2541, 0.3376, 0.9684], ["H", "2i", 0.3534, 0.9959, 0.3086], ["H", "2i", 0.4804, 0.8258, 0.446], ["Br", "2i", 0.4489, 0.7902, 0.8299]], "relaxed_in": "r²SCAN+rVV10", "starting_structure": "a measured one from the Crystallography Open Database"}, "ground_state": {"method": "r²SCAN+rVV10", "program": "our DFT code", "energy_above_hull_meV_per_atom": 253, "magnetic_order": "none"}, "notes_on_the_results": {"notes": ["The band edges are HSE06's, by our DFT code, 2.5 eV apart. Aligned by the mean electrostatic potential, HSE06's valence-band top lies 0.35 eV below r²SCAN+rVV10's, and its conduction-band bottom 0.39 eV above r²SCAN+rVV10's, whose gap is 1.76 eV with the supercell's settings. These values leave out spin–orbit coupling, which narrows the ground state's gap by 0.03 eV. Unless it is said below, a deep level stays put while those edges move, so its depth changes by that edge's shift.", "The defect's levels aren't settled, since at a charge of +3 and +1 the whole cell rearranged. Started from the same rearrangement, the perfect supercell gains nothing that matters in PBEsol, so the rearrangement is the defect's own, and reaches too far for this cell.", "The study goes on without counting those runs of the defect, so none of the numbers below is settled. That leaves no calculated state at a charge of +3 and +1, though one there may be stable. It may lie far lower, so any formation energy below may be far too high, and any charge beyond those that were calculated is a guess. As the Fermi level rises through the gap, the defect's charge goes from 0 to −1. (0/−1) lies 1.50 eV above the valence-band top and 1.00 eV below the conduction-band bottom.", "At a charge of 0, with one unpaired electron and 70% of the atoms' spin on five C and one N, its 2 nearest C (at first 1.34 Å away) move about 0.25 Å inwards, and two C have formed a bond of 1.46 Å. At a charge of −1, its 2 nearest C (at first 1.34 Å away) move about 0.35 Å inwards, and two C have formed a bond of 1.44 Å.", "Formation energy, not settled: 1.61 eV with the Fermi level in mid-gap (1.61 eV at the valence-band top and 0.61 eV at the conduction-band bottom), with a chemical potential, counted from the element at 0 K, of −0.13 eV for N, in equilibrium with elemental C, solid NH₃ from the Materials Project and solid C₃H₆N₆. By these energies the crystal can't form from Br₂, H₂ and N₂ at 1000 K and 1 bar (−1.08 eV for Br, −0.71 eV for H and −1.03 eV for N), so, of the growths that its competing phases allow, the one that needs the least of those gases is taken, whether or not it is the best. These energies put the crystal 253 meV per atom above its competing phases of other formulas, so it is taken as level with them, which narrows the chemical potentials' range or fixes them.", "At a charge of −1 the defect can capture a hole from the valence-band top, which frees 1.50 eV. Its luminescence isn't settled, since its levels aren't, so these numbers are only for information. The atoms then move, by 1.7 amu^½ Å in mass-weighted distance, and give 0.31 eV to phonons, so the emission peaks at 1.19 eV. Of that relaxation, 0.17 eV is the correction for the cell's size, mostly for the ions' polarisation beyond it. The motion and its forces are only those within the cell. By the forces that set off that motion, the phonons' mean energy is 109 meV, and so the Huang–Rhys factor is 2.9. That makes the band 0.43 eV wide at half its height in the cold, and 0.44 eV at 300 K. The two states' parabolas cross 1.1 eV up, which is the classical barrier to capture without light. Any error in HSE06's gap passes into these energies.", "At a charge of +3 and +1 at least one starting structure didn't settle, or rearranged the whole cell, and is left out. It didn't settle on every site, so a lower one may have been missed.", "These further numbers aren't settled. A state at a charge of +1 isn't counted, since the whole cell rearranged. If it is counted, then by r²SCAN+rVV10's own states, at +1, 0 and −1, the uncounted state at a charge of +1 misses being stable by 0.64 eV. A carrier in a wide orbital is counted from its band edge there, and moves with it from r²SCAN to HSE06. The energy of so spread a hole depends on the cell. At its one k-point, the perfect crystal's highest filled level lies 0.08 eV below the valence-band top.", "The remaining notes are on the crystal's structure and ground state.", "Spin–orbit coupling narrows the gap in r²SCAN+rVV10 little, if at all. In our tests on such compounds of Pb, Bi or Po, that gap was typically 20 to 30% narrower than HSE06's, which may itself be too wide."]}, "run_times": {"this_property": ["Our DFT code, r²SCAN single point, 2 runs (29 atoms): 8 s (30 k-points) and 11 s (120 k-points) on 16 vCPUs (AMD EPYC).", "Our DFT code, r²SCAN single point with band energies, 3 runs (29 atoms, 30 k-points): from 6 s (bands at 23 k-points) to 15 s (bands at 15 k-points) on 16 vCPUs, summing to 33 s.", "Our DFT code, HSE06 single point with band energies (29 atoms, 30 k-points, bands at 3 k-points): 6.4 min on 16 vCPUs (Intel Xeon).", "Our DFT code, r²SCAN single point with band energies (29 atoms, 63 k-points, bands at 4 k-points): 8 s on 16 vCPUs (AMD EPYC).", "Our DFT code, r²SCAN DFPT Γ-point phonons, permittivity and Born charges with their ground state (29 atoms, 48 k-points, further k-points of its own for the field's response): 1.9 min on 16 vCPUs (Intel Xeon).", "pydefect, finite-size charge corrections, 16 runs: 2 to 4 s each on 4 vCPUs (AMD EPYC), summing to 39 s.", "Its runs, timed or not, include those on the perfect crystal, and any on an element, but not those behind its hull of competing phases."]}}